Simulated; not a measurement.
{"formula": "Pd4Cu2Zn3", "space_group": "P-3m1", "property": "plasma frequency and Fermi velocity", "method": {"name": "r²SCAN", "program": "The DFT code and BoltzTraP2 26.3.1", "known_error": "In our tests on 28 metals, its plasma frequencies missed the measured ones by 13% in the median and were mostly too high, most of all in the magnets Fe and FeSn, at 1.7 and 2.6 times the measured."}, "notes": ["BoltzTraP2 interpolated the bands from 564 irreducible k-points. The sums over the Fermi surface are at 300 K, without spin–orbit coupling. The plasma frequency is Drude's, unscreened. All electrons are taken to have one mean free path λ, which isn't calculated. Correlations that make electrons heavier are left out."], "values": {"plasma_frequency_eV": 5.97, "rms_fermi_velocity_1e5_m_per_s": 8.52, "resistivity_times_mean_free_path_1e-16_ohm_m2": 12.2, "lowest_plasma_frequency_eV": 4.93, "highest_plasma_frequency_eV": 6.42, "resistivity_times_mean_free_path_along_best_axis_1e-16_ohm_m2": 11.0, "resistivity_times_mean_free_path_along_worst_axis_1e-16_ohm_m2": 15.7}, "structure": {"cell": {"a": 4.232, "c": 7.875}, "sites": [["Pd", "2c", 0, 0, 0.3262], ["Pd", "2d", "1/3", "2/3", 0.1076], ["Cu", "2d", "1/3", "2/3", 0.7725], ["Zn", "1a", 0, 0, 0], ["Zn", "2d", "1/3", "2/3", 0.4423]], "relaxed_in": "r²SCAN", "starting_structure": "a calculated one from the Alexandria database"}, "ground_state": {"method": "r²SCAN", "program": "dft", "energy_above_hull_meV_per_atom": 78, "magnetic_order": "none"}, "notes_on_the_results": {"notes": ["The plasma frequency is 6.42 eV in the ab plane and 4.93 along c, with a root mean square of 5.97. On their own k-mesh, these sums have 0.25 states per eV and atom at the Fermi level.", "The resistivity times λ is 11.0 × 10⁻¹⁶ Ω m² in the ab plane and 15.7 along c, with a harmonic mean of 12.2."]}, "run_times": {"this_property": ["r²SCAN single point with band energies (9 atoms, 405 k-points, bands at 84 k-points): 12 s on 4 vCPUs (AMD EPYC).", "r²SCAN single point with band energies, 4 runs (9 atoms, 405 k-points): from 11 s (bands at 202 k-points) to 21 s (bands at 320 k-points) on 16 vCPUs (Intel Xeon), summing to 65 s.", "BoltzTraP2, band interpolation and Boltzmann transport, 3 runs (9 atoms, 4 bands): from 9 s (202 irreducible k-points) to 10 s (564 irreducible k-points) on 4 vCPUs (AMD EPYC), summing to 29 s.", "Together these used 20 vCPU-minutes."]}}